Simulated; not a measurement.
{"formula": "Tl8S3I2", "space_group": "C2/m", "property": "orbital make-up of the electronic states", "method": {"name": "r²SCAN+rVV10, with Löwdin's projections of the states", "program": "our DFT code", "known_error": "In our tests on 61 crystals, our DFT code and VASP agreed within 0.05 eV on a centre and 1 point on a share nine times in ten, but another choice of orbitals often changes a share by 10 to 60% of itself, and typically moves a centre by 0.1 eV, or by 0.3 for an early metal's d and 0.7 for a metal's p."}, "notes": ["Our DFT code projects the states on free atoms' orbitals, made orthogonal by Löwdin's method, and our own script averages over energy, so counts and shares are approximate.", "A shell's centre is the mean energy of the middle 80% of its filled states, over all its element's atoms, and its marks are the means around their 10% and 90% points. Its count includes its share of the bonds, so a formally empty shell has one too.", "Energies are from the valence-band top, and states are counted down to −17 eV. A shell may have gaps between its marks, so its centre is a mean and needn't be a level. Weight in a distant band can pull a mark far out, and the centre too.", "The shares of the highest filled and the lowest empty state are means over any states that are degenerate with them. Those within 0.3 eV can differ, since a flatter band nearby can outweigh that state.", "The rest of the states lies in shells that aren't named, such as most elements' outer s, or in no orbital, as between the atoms.", "These states are calculated without spin–orbit coupling, which would split I 5p and Tl 6p.", "The remaining notes are on the crystal's structure and ground state.", "Without spin–orbit coupling, a narrow gap in r²SCAN+rVV10 of a compound of Sb, Te, Hg or Tl can be too wide as well as too narrow.", "With spin–orbit coupling a gap in r²SCAN+rVV10 is usually too narrow, so it needn't be nearer the real one than the gap without."], "values": {"filled_shells": {"Tl 6s": {"electrons_per_atom": 1.8, "centre_eV": -4.56, "lower_mark_eV": -6.4, "upper_mark_eV": -0.8}, "Tl 6p": {"electrons_per_atom": 1.1, "centre_eV": null, "lower_mark_eV": null, "upper_mark_eV": -0.7}, "S 3p": {"electrons_per_atom": 4.6, "centre_eV": -1.9, "lower_mark_eV": -5.4, "upper_mark_eV": -0.5}, "I 5p": {"electrons_per_atom": 5.2, "centre_eV": -2.33, "lower_mark_eV": -4.5, "upper_mark_eV": -1.1}}, "shares_within_0.3_eV_of_the_valence_band_top_percent": {"S 3p": 48, "Tl 6s": 26, "Tl 6p": 17, "I 5p": 8, "the rest": 1}, "shares_within_0.3_eV_of_the_conduction_band_bottom_percent": {"Tl 6p": 72, "Tl 6s": 9, "I 5p": 5, "S 3p": 2, "the rest": 12}, "shares_of_the_highest_filled_state_percent": {"S 3p": 47, "Tl 6s": 29, "Tl 6p": 14, "I 5p": 9, "the rest": 1}, "shares_of_the_lowest_empty_state_percent": {"Tl 6p": 70, "Tl 6s": 15, "S 3p": 1, "I 5p": 1, "the rest": 13}}, "structure": {"cell": {"a": 16.135, "b": 8.135, "c": 7.226, "beta": 106.59}, "sites": [["Tl", "4i", 0.1163, 0, 0.7485], ["Tl", "4i", 0.4121, 0, 0.2364], ["Tl", "8j", 0.099, 0.2711, 0.215], ["S", "2a", 0, 0, 0], ["S", "4h", 0, 0.2441, 0.5], ["I", "4i", 0.2472, 0, 0.4002]], "relaxed_in": "r²SCAN+rVV10", "starting_structure": "a calculated one from the Alexandria database"}, "ground_state": {"method": "r²SCAN+rVV10", "program": "our DFT code", "energy_above_hull_meV_per_atom": 73, "magnetic_order": "none"}, "notes_on_the_results": {"notes": ["Part of Tl 6p lies far down, among the s bands, which pull its lower mark down to −12.1 eV, and can pull its centre too, which comes out at −3.66 eV, so neither is given as a value."]}, "run_times": {"this_property": ["Our DFT code, r²SCAN+rVV10 single point with density of states (13 atoms, 4×4×4 k-mesh, 8×8×8 k-mesh for the density of states): 93 s on 16 vCPUs (Intel Xeon)."]}}